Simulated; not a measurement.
{"formula": "SrZnO2", "space_group": "Pnma", "property": "point defect", "of": {"defect": "interstitial H"}, "method": {"name": "r²SCAN supercell at one k-point, searched from several starting structures in PBEsol, corrected for its size, and set against HSE06's band edges, with the energies of the states that are stable or nearly so from a larger supercell of 192 atoms", "program": "VASP 6.6.1, with our DFT code for the band edges and the permittivity, and pydefect 0.10.1 for the correction", "known_error": "Hydrogen's levels were 0.07 eV from measured ones on average in eight semiconductors, though in wide gaps it came out deep where a shallow state is also seen; formation energies were 0.5 eV off for Schottky and Frenkel pairs, nearly all in halides, and a like calculation of neutral oxygen vacancies was 0.8 eV off; those tests had no larger supercell."}, "notes": ["Charges from +1 to −1 were calculated, in a supercell of 96 atoms whose images lie 11.6 Å apart. There, at one mean-value k-point, away from Γ, VASP relaxed 22 defect structures with PBEsol, and then, with r²SCAN, the best at each charge that the defect held. A relaxation stops, often at its first step in the second functional, once it is predicted to gain under 4 meV more in the first or 8 meV in the second, and that gain is counted. One that runs out of steps may have up to 50 meV left. The size correction (after Kumagai and Oba) uses a static permittivity of 12.0 to 15.2 by axis.", "Only its likeliest places were calculated, so a lower one may have been missed. Only the nearest neighbours are listed, so longer bonds may be left out. HSE06 often makes so wide a gap too narrow, by a few tenths of an eV or, in the widest, by over 2 eV, so levels may lie further from one edge or both than is given, and one just inside the true gap may be missed. The edges' error also passes into the formation energies of charged states, and of those with a shallow or localised carrier.", "The remaining notes are on the crystal's structure and ground state.", "The gap in r²SCAN is typically 20 to 30% too narrow, by our tests."], "caution": "Some of these results are doubtful; see the notes after them.", "values": {"host_band_gap_eV": 3.85, "stable_charges": [1, -1], "transition_levels": [{"charges": "+1/-1", "above_valence_band_eV": 3.34, "below_conduction_band_eV": 0.5}], "formation_energy_with_fermi_level_at_valence_band_top_eV": {"+1": -1.4, "-1": 5.28}, "formation_energy_with_fermi_level_in_mid_gap_eV": 0.52, "growth_for_these_energies": {"favours_the_defect": "most", "chemical_potentials_from_elements_at_0_K_eV": {"H": -0.71}, "in_equilibrium_with": ["H₂ gas at 1000 K and 1 bar"]}}, "structure": {"cell": {"a": 5.818, "b": 3.337, "c": 11.331}, "sites": [["Sr", "4c", 0.1924, 0.25, 0.131], ["Zn", "4c", 0.2934, 0.25, 0.8688], ["O", "4c", 0.0489, 0.25, 0.7418], ["O", "4c", 0.2619, 0.25, 0.4585]], "relaxed_in": "r²SCAN", "starting_structure": "a measured one from the Crystallography Open Database"}, "ground_state": {"method": "r²SCAN", "program": "our DFT code", "energy_above_hull_meV_per_atom": 0, "magnetic_order": "none"}, "notes_on_the_results": {"notes": ["Aligned by the mean electrostatic potential, HSE06's valence-band top lies 0.82 eV below r²SCAN's, and its conduction-band bottom 0.24 eV above r²SCAN's, whose gap is 2.78 eV with the supercell's settings. Unless it is said below, a deep level stays put while those edges move, so its depth changes by that edge's shift.", "With r²SCAN, VASP also relaxed the states that are stable or nearly so in a larger supercell, of 192 atoms whose images lie 15.1 Å apart, and corrected them likewise. That changed their energies by −0.01 eV at +1, −0.30 eV at 0, −0.02 eV at 0 with the electron trapped and 0.00 eV at −1. The results include those changes, while the structures, the relaxation that follows a capture and any other state's energy are the first cell's. Counting from the valence-band top, the first cell alone gave (+1/−1) at 3.34 eV.", "The level (+1/−1) takes more than one electron at once (negative U), and there the charge 0 lies 0.24 eV higher with its electron self-trapped (and its self-interaction taken out).", "At a charge of +1, it has 1 O at 0.97 Å. At a charge of −1, it has 2 Zn at 1.67 to 2.23 Å and 1 Sr at 2.47 Å.", "The following capture's numbers are only for information, and aren't settled, since one of its two states is never stable. At a charge of 0 the defect can capture a hole from the valence-band top, which frees 3.58 eV. The atoms then move, by 3.7 amu^½ Å in mass-weighted distance, and give 1.61 eV to phonons, so the emission peaks at 1.97 eV. Of that relaxation, 0.31 eV is the correction for the cell's size, mostly for the ions' polarisation beyond it. The motion and its forces are only those within the cell. By the forces that set off that motion, the phonons' mean energy is 98 meV, and so the Huang–Rhys factor is 16. That makes the band 0.94 eV wide at half its height in the cold, and 0.96 eV at 300 K. The two states' parabolas cross 0.60 eV up, which is the classical barrier to capture without light. Any error in HSE06's gap passes into these energies. This capture is at the level (+1/0), 3.58 eV above the valence-band top and 0.26 eV below the conduction-band bottom. That isn't among the levels above, since the state at a charge of 0 misses being stable by 0.24 eV where it comes nearest. In that state the electron traps itself. 29% of its orbital is on one Zn, with 36% in all on three O nearby. The Zn's 4 bonds to O, of 1.91 to 2.14 Å, lengthen by between 0.02 and 0.59 Å. The Zn moves 0.25 Å relative to those neighbours.", "With the Fermi level at the valence-band top, the formation energy is 2.18 eV at a charge of 0. By these runs that charge is never stable.", "H₂ is taken as no richer than at 1000 K and 1 bar, and all else is at 0 K. Steam and hydrogen's other gaseous compounds are counted only as solids at 0 K, so in a crystal that hydrogen reduces easily the true formation energy is higher. With the Fermi level less than 1.40 eV above the valence-band top its energy is below zero, so it would form until it had pushed the Fermi level back.", "The remaining notes are on the crystal's structure and ground state.", "Learned potentials relaxed some other structures of this formula and put them higher, and DFT didn't calculate them, so one may still be lower."]}, "run_times": {"this_property": ["Our DFT code, r²SCAN single point (16 atoms, 40 k-points): 11 s on 4 vCPUs (Intel Xeon 6975P-C).", "Our DFT code, HSE06 single point with band energies (16 atoms, 40 k-points, bands at 3 k-points): 47 s on 16 vCPUs (AMD EPYC 9R45).", "Our DFT code, r²SCAN single point with band energies (16 atoms, 135 k-points, bands at 4 k-points): 17 s on 4 vCPUs (Intel Xeon 6975P-C).", "Our DFT code, r²SCAN DFPT Γ-point phonons, permittivity and Born charges with their ground state (16 atoms, 64 k-points, further k-points of its own for the field's response): 5 s on one H100 GPU.", "pydefect, finite-size charge corrections, 32 runs: 2 to 3 s each on 4 vCPUs, summing to 71 s.", "Its runs, timed or not, include those on the perfect crystal, and any on an element, but not those behind its hull of competing phases."]}}